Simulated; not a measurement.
{"formula": "CuPt2RhO6", "space_group": "Cmmm", "property": "magnetocrystalline anisotropy and orbital moments", "method": {"name": "r²SCAN with spin–orbit coupling, by second variation with a local stand-in for r²SCAN's exchange–correlation kernel in the spins' response", "program": "dft", "known_error": "On 20 ferromagnetic metals in our tests, given their measured structures and orders, it had the measured easy direction for 15 and the anisotropy constant within a factor of two for 10, but another order can reverse its sign."}, "notes": ["These values belong to the calculated collinear order, which may well not be the real one, and another order would have others.", "The finest k-mesh has 3,456 points, with 72 empty bands and a smearing of 0.1 eV.", "An element's sites are numbered as they come in the structure.", "The remaining notes are on the crystal's structure and ground state.", "The magnetic orders were compared without spin–orbit coupling, which is strong on Rh, and can change which is lowest.", "r²SCAN+U can choose the wrong magnetic order, or give one to a crystal that really has none."], "caution": "The crystal's structure or ground state is in some doubt; see the notes after the results.", "values": {"anisotropy_constant_MJ_per_m3": null}, "structure": {"cell": {"a": 7.116, "b": 10.037, "c": 3.109}, "sites": [["Cu", "2a", 0, 0, 0], ["Pt", "4f", 0.25, 0.25, 0.5], ["Rh", "2b", 0.5, 0, 0], ["O", "4j", 0, 0.1449, 0.5], ["O", "8p", 0.2002, 0.3699, 0]], "relaxed_in": "r²SCAN+U (U = 3 eV on Cu)", "starting_structure": "a calculated one from the Open Quantum Materials Database"}, "ground_state": {"method": "r²SCAN+U", "program": "dft", "energy_above_hull_meV_per_atom": 81, "magnetic_order": "ferromagnetic", "kind_of_order_is_decided_in_this_method": false}, "notes_on_the_results": {"notes": ["None of the figures below is given as a value, since it is an oxide or a halide that comes out as a metal, which is often false and then spoils the anisotropy.", "Spin–orbit coupling is added to the collinear state by second variation. In r²SCAN the spin moments within atomic spheres are Cu 0.58, Rh 0.38, O1 0.13, O2 0.04 μB. This calculation leaves out the U, so its moments and gap differ from the ground state's. The net spin moment gives μ₀M = 0.16 T. The magnetic atoms are taken to be those of Cu and Rh.", "The easiest direction comes out as b. Spins along c cost 0.089 meV per magnetic atom more, and along a, the hardest, 0.289. The barrier between the first two is K = 0.257 MJ/m³, to within about 0.085 from the k-points and their smearing.", "Orbital moments within atomic spheres, in second variation, with the spins along b and then along c, and positive where parallel to the atom's spin: Cu 0.026 and 0.028; Rh 0.074 and −0.002; O1 0.004 and 0.001; O2 0.002 and 0.004 μB.", "The remaining notes are on the crystal's structure and ground state.", "The magnetic order is undecided, since the lowest states are too close to rank with confidence.", "The crystal comes out as a metal with its U, which suits insulators: a U favours moments, and an order of charges or orbitals that would open a gap can be missed."]}, "run_times": {"this_property": ["r²SCAN single point with force-theorem magnetic anisotropy, 2 runs (10 atoms, 432 k-points, spin-polarised): 41 s and 85 s (3,456-point k-mesh for the non-self-consistent bands) on 16 vCPUs (AMD EPYC).", "pymatgen, Ewald sums of magnetic dipoles: 1 s on 4 vCPUs (Intel Xeon).", "Together these used 34 vCPU-minutes."]}}